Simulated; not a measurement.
{"material": "amorphous SiO₂/largely crystalline HfO₂ with an oxide layer of 50% B and 50% Ba, at 10.9×10¹⁴ cations/cm²", "family": "thinner and thicker dipole layers between amorphous silica and largely crystalline hafnia", "design": {"dopant": "B", "codopant": "Ba", "share": 50, "cations": 12}, "added_cations_1e14_per_cm2": {"B": 5.44, "Ba": 5.44}, "method": "Learned potentials made this structure. NEP89 quenched the two films, and PET-MAD relaxed them, and then, with every mass set to 25 u, melted the middle of the stack at 5000 K, held it at 3200 K for 4.5 ps, cooled it to 1400 K in 9 ps and then to 100 K, and relaxed it. r²SCAN at 500 eV (PAW, Γ point, dipole correction) then relaxed it for up to 12 steps, towards 0.12 eV/Å. Atoms tagged 0 stayed where the potentials put them, and those tagged 2 moved as one body. The undoped stacks' and crystalline oxides' values were calculated beforehand in the DFT code, with the same PAW files. A threshold shift is the vacuum step of a blank, which is the same stack with a layer of HfO₂, less this stack's. The blank's layer has as many cations as this one. What HSE06 adds to the blank is taken from a blank with eight. No cell was tested for whether bonds still join the silica to the hafnia.", "check_against_measurements": "At this dose the method failed its check. With La, Al and Y, mean shifts from the blank were 0.37 V off, where predicting no shift gives 0.29, though the three came out in the measured order. From the stack with no layer, which wasn't the check's zero, they were 0.20 V off. The measured values were interpolated or scaled from other doses, and the other elements and quantities are unchecked at this one. No measured shift was compared for B. No measured shift was compared for Ba.", "limits": "There is no silicon channel, gate metal or fixed charge, and the layer was put at the interface by hand. The potentials have no explicit long-range electrostatics. PET-MAD's energies favour large dipoles more than r²SCAN's do, so it probably exaggerates differences between layers. The slab's free faces can set its gap. The melt's height is fixed by an assumed volume for each oxide, which the added thickness mostly repeats.", "note": "This is one small glass. Its step scatters from glass to glass by 0.6 to 1.2 V, depending on the layer, so only the mean of many is a prediction. A state's shares are as the DFT code divides it among the atoms, and another division would give other shares.", "zero_of_the_shifts": "The blank only adds HfO₂ to HfO₂, which should shift nothing, yet its vacuum step lies 0.41 ± 0.05 V from that of the stack with no layer, for an unknown cause. So the zero of these shifts is unsure by about that much, and those from the blank were mostly more negative than the measured ones.", "threshold_shift_of_all_cells_V": {"mean": -1.171, "standard_error": 0.091, "cells": 126, "mean_from_the_stack_with_no_layer": -0.758}, "r2SCAN": {"vacuum_step_hafnia_less_silica_eV": -0.42, "slab_gap_eV": 4.171, "highest_filled_state_shares": {"Si": 0.0, "O": 0.94, "Hf": 0.05, "B": 0.0, "Ba": 0.0}, "lowest_empty_state_shares": {"Si": 0.23, "O": 0.69, "Hf": 0.01, "B": 0.02, "Ba": 0.06}, "threshold_shift_V": -1.193, "largest_force_left_eV_per_angstrom": 1.616, "dopants": {"B": {"effective_coordination_number": 2.92, "oxygen_bond_angstrom": 1.375, "share_of_its_oxygens_on_Si": 0.41, "share_of_its_oxygens_on_Hf": 0.41}, "Ba": {"effective_coordination_number": 5.54, "oxygen_bond_angstrom": 2.69, "share_of_its_oxygens_on_Si": 0.48, "share_of_its_oxygens_on_Hf": 0.42}}, "Si_O_Si_bridges": 41, "oxygens_on_one_Si": 13, "O_O_bonds": 0}, "structure_from_the_learned_potentials": {"cell_angstrom": [10.5, 10.5, 30.0], "elements": "Si O Si O O Si Si O Si O O O O Si O Si O O O O Si O Si O O Si Si Si O O O O Si O O Si O O O Si O O O Si O Si O O O O O O O Si Si O O O O O O O Si Si Si O Si O O Si O O Hf Hf Hf Hf Hf O O O Hf Hf O Hf Hf O O O O O O Hf O O O O O O Hf Hf O Hf O O O O O O Hf O O O Hf O Hf O Hf Hf O O O O O Hf O Hf O O O O O Hf Hf O Hf Hf O O O O O O O O O B O Ba O O Ba O B Ba Ba O B B O B O Ba O Ba O O B O O O O", "tags": "111100101001000000000101111000010101001010100010101100110001111111110011222122222111221121121212111112121112121222121121221212121221122121112122111111111111111111111111111", "positions_angstrom": [[7.927, 5.212, 8.588], [5.725, 1.92, 11.329], [10.095, 4.621, 13.847], [1.555, 10.082, 12.607], [0.617, 8.298, 5.525], [5.634, 7.336, 8.206], [6.422, 4.775, 14.145], [6.863, 6.361, 8.655], [1.618, 8.865, 11.552], [8.092, 10.269, 7.601], [0.619, 5.64, 5.661], [5.074, 7.661, 9.662], [3.835, 1.949, 5.035], [0.667, 4.243, 6.491], [4.625, 6.351, 7.38], [8.202, 0.136, 6.007], [4.425, 3.103, 7.276], [7.179, 9.641, 5.195], [0.771, 4.534, 8.089], [8.822, 2.155, 8.236], [4.677, 1.736, 8.115], [5.999, 3.341, 14.655], [8.435, 2.931, 6.869], [3.145, 8.394, 11.305], [8.832, 6.652, 11.665], [5.431, 7.531, 13.84], [4.137, 2.154, 11.085], [1.352, 7.004, 6.121], [7.817, 1.752, 5.884], [5.42, 7.312, 5.033], [9.778, 3.491, 6.169], [3.183, 8.828, 8.36], [3.579, 0.453, 5.678], [7.116, 4.83, 12.648], [2.006, 3.444, 6.058], [4.767, 8.481, 10.99], [9.753, 10.49, 5.526], [1.272, 7.04, 7.754], [5.284, 7.532, 12.201], [5.799, 8.831, 5.6], [5.499, 9.891, 10.897], [2.869, 7.014, 5.572], [1.202, 4.448, 14.076], [7.788, 0.97, 8.65], [6.238, 1.427, 8.439], [0.658, 9.84, 6.023], [8.114, 4.563, 10.114], [2.009, 0.063, 5.468], [9.336, 6.018, 8.34], [0.725, 9.852, 7.632], [7.829, 0.606, 10.217], [7.232, 0.226, 12.773], [3.978, 0.544, 7.256], [3.627, 3.347, 5.88], [9.742, 7.357, 12.832], [0.981, 9.1, 10.061], [5.976, 8.555, 7.193], [4.214, 4.76, 5.282], [7.401, 4.099, 7.392], [7.449, 5.362, 15.326], [0.769, 7.696, 12.324], [3.827, 1.831, 9.49], [8.345, 5.094, 11.644], [0.415, 5.965, 8.777], [6.609, 0.52, 11.379], [3.506, 3.593, 11.342], [1.698, 8.989, 8.598], [9.891, 6.217, 13.987], [4.566, 9.791, 5.117], [4.319, 6.324, 5.777], [9.606, 4.206, 12.33], [0.919, 5.852, 10.251], [6.916, 4.359, 23.435], [9.503, 2.606, 24.533], [4.253, 9.608, 24.526], [2.742, 0.598, 19.379], [9.506, 9.606, 24.531], [8.356, 0.86, 24.959], [5.507, 6.107, 22.95], [2.785, 6.108, 23.146], [1.669, 4.359, 23.437], [8.199, 4.414, 19.354], [6.779, 4.376, 21.314], [0.214, 2.623, 20.83], [9.502, 6.105, 24.533], [5.547, 4.362, 24.91], [1.485, 0.877, 21.174], [1.81, 2.699, 19.248], [0.297, 7.861, 24.899], [6.758, 1.034, 17.232], [4.283, 1.104, 20.68], [1.67, 7.86, 23.43], [4.48, 0.904, 18.006], [8.355, 4.359, 24.961], [1.379, 3.676, 16.293], [0.296, 4.354, 24.907], [9.468, 4.332, 20.998], [9.746, 2.826, 18.952], [2.384, 7.821, 19.521], [0.638, 2.283, 17.473], [1.297, 9.54, 19.276], [6.918, 7.854, 23.431], [6.509, 5.632, 18.997], [2.782, 2.611, 23.15], [9.415, 1.051, 20.721], [9.168, 6.1, 19.138], [6.262, 7.872, 21.094], [0.258, 2.601, 22.951], [5.721, 2.525, 20.876], [8.037, 6.105, 23.139], [3.712, 6.411, 20.243], [5.504, 2.617, 22.95], [6.92, 0.859, 23.432], [2.782, 9.61, 23.138], [10.304, 9.667, 20.72], [5.546, 0.86, 24.898], [8.419, 1.048, 18.686], [5.476, 9.769, 20.816], [8.356, 7.852, 24.959], [1.561, 4.293, 21.34], [8.032, 2.611, 23.145], [3.106, 7.863, 24.956], [9.549, 1.222, 17.011], [4.253, 2.61, 24.536], [1.403, 7.837, 21.298], [1.667, 0.859, 23.432], [9.337, 7.963, 21.078], [3.106, 0.857, 24.957], [9.094, 9.739, 19.033], [0.255, 9.61, 22.946], [5.547, 7.859, 24.902], [5.592, 5.979, 20.71], [2.661, 4.622, 19.68], [3.106, 4.362, 24.967], [4.255, 6.11, 24.535], [10.317, 6.27, 20.832], [5.505, 9.605, 22.943], [6.734, 0.782, 21.374], [5.207, 5.884, 14.121], [7.029, 2.59, 19.334], [0.262, 6.104, 22.952], [8.218, 4.123, 17.196], [0.296, 0.854, 24.905], [8.029, 9.606, 23.149], [8.154, 9.177, 15.666], [8.06, 8.575, 14.502], [2.263, 5.822, 15.685], [5.388, 3.49, 17.203], [1.913, 0.815, 17.445], [2.67, 7.411, 17.426], [7.914, 1.223, 14.853], [6.984, 7.795, 14.122], [5.771, 0.491, 18.024], [0.889, 3.024, 10.371], [3.002, 5.73, 12.326], [3.782, 9.27, 19.822], [8.319, 4.474, 15.926], [1.645, 4.628, 15.404], [9.135, 8.634, 13.569], [2.749, 6.119, 16.995], [9.282, 3.872, 15.045], [7.777, 7.881, 17.947], [3.286, 1.005, 11.906], [2.314, 9.314, 15.594], [4.477, 3.938, 20.128], [3.255, 5.088, 17.722], [1.978, 0.927, 12.363], [1.12, 1.908, 12.496], [6.305, 10.083, 18.955], [1.255, 6.087, 19.354], [4.293, 8.352, 14.561]]}, "structure_after_r2SCAN": {"cell_angstrom": [10.5, 10.5, 30.0], "elements": "Si O Si O O Si Si O Si O O O O Si O Si O O O O Si O Si O O Si Si Si O O O O Si O O Si O O O Si O O O Si O Si O O O O O O O Si Si O O O O O O O Si Si Si O Si O O Si O O Hf Hf Hf Hf Hf O O O Hf Hf O Hf Hf O O O O O O Hf O O O O O O Hf Hf O Hf O O O O O O Hf O O O Hf O Hf O Hf Hf O O O O O Hf O Hf O O O O O Hf Hf O Hf Hf O O O O O O O O O B O Ba O O Ba O B Ba Ba O B B O B O Ba O Ba O O B O O O O", "tags": "111100101001000000000101111000010101001010100010101100110001111111110011222122222111221121121212111112121112121222121121221212121221122121112122111111111111111111111111111", "positions_angstrom": [[7.936, 5.221, 8.54], [5.75, 1.97, 11.335], [10.363, 4.522, 13.562], [1.644, 10.075, 12.612], [0.617, 8.298, 5.525], [5.634, 7.336, 8.206], [6.733, 4.715, 14.055], [6.863, 6.361, 8.655], [1.802, 8.889, 11.544], [8.092, 10.269, 7.601], [0.619, 5.64, 5.661], [5.095, 7.702, 9.662], [3.835, 1.949, 5.035], [0.667, 4.243, 6.491], [4.625, 6.351, 7.38], [8.202, 0.136, 6.007], [4.425, 3.103, 7.276], [7.179, 9.641, 5.195], [0.771, 4.534, 8.089], [8.822, 2.155, 8.236], [4.677, 1.736, 8.115], [6.338, 3.257, 14.465], [8.435, 2.931, 6.869], [3.332, 8.394, 11.392], [9.039, 6.556, 11.389], [5.614, 7.514, 13.854], [4.177, 2.214, 11.079], [1.352, 7.004, 6.121], [7.817, 1.752, 5.884], [5.42, 7.312, 5.033], [9.778, 3.491, 6.169], [3.214, 8.768, 8.127], [3.579, 0.453, 5.678], [7.345, 4.855, 12.533], [2.006, 3.444, 6.058], [4.945, 8.507, 11.034], [9.753, 10.49, 5.526], [1.272, 7.04, 7.754], [5.645, 7.608, 12.194], [5.799, 8.831, 5.6], [5.54, 9.968, 10.872], [2.869, 7.014, 5.572], [1.464, 4.362, 13.721], [7.788, 0.97, 8.65], [6.238, 1.427, 8.439], [0.658, 9.84, 6.023], [8.146, 4.475, 9.992], [2.009, 0.063, 5.468], [9.343, 6.042, 8.304], [0.725, 9.852, 7.632], [7.849, 0.626, 10.216], [7.266, 0.266, 12.783], [3.978, 0.544, 7.256], [3.627, 3.347, 5.88], [9.888, 7.26, 12.59], [1.217, 9.149, 10.037], [5.976, 8.555, 7.193], [4.214, 4.76, 5.282], [7.401, 4.099, 7.392], [7.844, 5.215, 15.213], [0.923, 7.694, 12.221], [3.843, 1.848, 9.493], [8.521, 5.015, 11.472], [0.414, 5.964, 8.776], [6.645, 0.583, 11.396], [3.591, 3.68, 11.293], [1.759, 8.935, 8.513], [10.096, 6.113, 13.735], [4.566, 9.791, 5.117], [4.319, 6.324, 5.777], [9.798, 4.121, 12.076], [0.967, 5.843, 10.224], [7.695, 3.912, 23.112], [10.282, 2.159, 24.211], [5.032, 9.161, 24.204], [3.527, 0.156, 19.073], [10.284, 9.158, 24.208], [9.135, 0.412, 24.636], [6.286, 5.66, 22.628], [3.564, 5.661, 22.823], [2.448, 3.912, 23.115], [8.884, 3.954, 19.085], [7.534, 3.917, 20.99], [0.948, 2.192, 20.504], [10.281, 5.658, 24.21], [6.326, 3.915, 24.587], [2.247, 0.412, 20.833], [2.524, 2.286, 18.948], [1.075, 7.414, 24.577], [7.53, 0.656, 16.869], [5.033, 0.621, 20.426], [2.448, 7.412, 23.107], [5.284, 0.528, 17.773], [9.134, 3.912, 24.639], [1.903, 3.155, 15.728], [1.075, 3.907, 24.585], [10.21, 3.869, 20.704], [10.453, 2.422, 18.6], [3.156, 7.382, 19.201], [1.397, 1.916, 17.167], [2.084, 9.093, 18.878], [7.697, 7.407, 23.109], [7.209, 5.192, 18.728], [3.561, 2.164, 22.827], [10.191, 0.6, 20.358], [9.888, 5.622, 18.84], [7.012, 7.423, 20.74], [1.037, 2.154, 22.629], [6.466, 2.067, 20.559], [8.816, 5.658, 22.817], [4.459, 5.963, 19.888], [6.282, 2.17, 22.627], [7.698, 0.412, 23.109], [3.561, 9.162, 22.815], [11.097, 9.217, 20.379], [6.324, 0.413, 24.576], [9.181, 0.567, 18.351], [6.254, 9.338, 20.49], [9.135, 7.405, 24.636], [2.31, 3.855, 21.03], [8.81, 2.163, 22.822], [3.885, 7.415, 24.634], [10.394, 0.754, 16.687], [5.032, 2.163, 24.213], [2.165, 7.435, 20.964], [2.446, 0.411, 23.109], [10.102, 7.531, 20.75], [3.885, 0.41, 24.634], [9.913, 9.278, 18.674], [1.034, 9.163, 22.623], [6.326, 7.412, 24.58], [6.313, 5.523, 20.426], [3.392, 4.19, 19.37], [3.884, 3.915, 24.644], [5.033, 5.662, 24.213], [11.052, 5.817, 20.522], [6.284, 9.157, 22.62], [7.505, 0.342, 21.058], [5.549, 5.855, 14.085], [7.776, 2.116, 19.039], [1.04, 5.657, 22.63], [8.7, 3.752, 16.914], [1.075, 0.407, 24.583], [8.808, 9.159, 22.827], [9.023, 8.786, 15.59], [8.366, 8.395, 14.486], [2.664, 5.432, 15.405], [5.988, 3.025, 16.96], [2.701, 0.472, 17.149], [3.298, 6.934, 17.128], [8.809, 0.943, 14.508], [7.013, 7.989, 14.495], [6.576, 0.125, 17.711], [1.155, 3.026, 10.333], [3.286, 5.825, 12.419], [4.588, 8.821, 19.423], [8.709, 4.247, 15.697], [2.038, 4.274, 15.02], [9.04, 8.464, 13.205], [3.285, 5.651, 16.671], [9.626, 3.719, 14.75], [8.395, 7.411, 17.766], [3.216, 1.141, 11.873], [2.346, 9.009, 15.76], [5.202, 3.484, 19.82], [3.797, 4.584, 17.343], [1.938, 0.947, 12.396], [1.007, 1.852, 12.561], [7.159, 9.745, 18.654], [1.98, 5.658, 19.068], [4.245, 8.106, 14.351]]}, "run_times": ["melt and quench of 2 cells with the learned potential PET-MAD, 64 runs (171 atoms): 2,115 to 7,243 s each on 4 vCPUs (AMD EPYC, Intel Xeon).", "r²SCAN relaxation, 126 runs (171 atoms): 145 to 894 s each on 16 vCPUs (AMD EPYC, Intel Xeon).", "HSE06 single point, 4 runs (171 atoms): 556 to 896 s each on 16 vCPUs (AMD EPYC, Intel Xeon)."]}